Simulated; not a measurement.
{"formula": "SrCaMgSbP", "space_group": "Cmc2_1", "property": "refractive index and optical absorption", "method": {"name": "r²SCAN+rVV10 by independent particles, moved to HSE06's gap, without excitons, local fields, phonons or spin–orbit coupling", "program": "dft", "known_error": "In our tests on 54 crystals with direct gaps over 1.2 eV, it missed the refractive index measured below the gap by 3% on average, while Abbe numbers were about a quarter too high, and absorption near the edge was often only half the measured."}, "notes": ["If p, d or f levels of Sb form a band edge, spin–orbit coupling mixes them, which can brighten a weak or forbidden transition, though not one that parity forbids, and can shrink the spread between polarisations.", "The onsets share the error of HSE06's gap. In our tests on 150 semiconductors to which it gave 1 to 4 eV, HSE06 missed the measured gap by 0.3 eV on average, and was up to about 1 eV too narrow in ionic ones.", "Coordinates of k are in the reciprocal axes of the conventional cell.", "The remaining notes are on the crystal's structure and ground state.", "Without spin–orbit coupling, a narrow gap in r²SCAN+rVV10 of a compound of Sb, Te, Hg or Tl can be too wide as well as too narrow."], "caution": "Some of these results are doubtful; see the notes after them.", "structure": {"cell": {"a": 4.39, "b": 16.244, "c": 7.991}, "sites": [["Sr", "4a", 0, 0.0474, 0], ["Ca", "4a", 0, 0.2137, 0.3742], ["Mg", "4a", 0, 0.3971, 0.158], ["Sb", "4a", 0, 0.4307, 0.8022], ["P", "4a", 0, 0.1782, 0.7346]], "relaxed_in": "r²SCAN+rVV10", "starting_structure": "a calculated one from the Open Quantum Materials Database"}, "values": {"refractive_index_at_long_wavelengths": 2.86, "electronic_permittivity": 8.19, "refractive_index_at_589_nm": 3.48, "refractive_index_at_589_nm_by_polarisation": {"along a": 3.23, "along b": 3.6, "along c": 3.6}, "birefringence_at_long_wavelengths": 0.033, "birefringence_at_589_nm": 0.377, "abbe_number": null, "onset_of_direct_absorption_at_1_per_μm_eV": 1.54, "onset_above_band_gap_eV": 0.11, "onset_of_direct_absorption_at_10_per_μm_eV": 2.45, "direct_absorption_at_589_nm_per_μm": 5.9, "efficiency_of_an_ideal_solar_cell_0.5_μm_thick_by_direct_absorption_percent": 26.5}, "ground_state": {"method": "r²SCAN+rVV10", "program": "dft", "energy_above_hull_meV_per_atom": 61, "magnetic_order": "none"}, "notes_on_the_results": {"notes": ["Every transition is moved up by 0.28 eV, which makes the least direct gap 1.50 eV, as in HSE06. The band gap in HSE06 is 1.43 eV, and without phonons nothing is absorbed between the two.", "The transition across r²SCAN+rVV10's least direct gap, at the zone-boundary point k = (0, 1, 0), is weak: its Kane energy 2|p|²/m is 0.90 eV, as a mean over polarisations (2.7 along a, 0.00 along b and 0.00 along c). The first transition at that point whose mean Kane energy is 1 eV or more lies 1.38 eV higher.", "Some polarisation reaches 1 per μm at 1.50 eV, and at 2.04 eV all of them do, a spread of 0.54 eV. By axis, it is first reached at 1.50 eV along a, 2.00 eV along b and 2.04 eV along c.", "Up to 9 eV, the mean ε₂, smoothed by 0.1 eV, has a peak of 13 at 3.4 eV.", "Light of 589 nm lies above the direct gap, so the index there is the real part of a complex one, which we haven't tested and which can change fast with the wavelength. The mean index rises by 0.4026 from 656 to 486 nm, for an Abbe number of 6.1, which doesn't count, since the crystal absorbs at or near those wavelengths.", "Sunlight (AM1.5G) offers 31.7 mA/cm² above the band gap of 1.43 eV, of which a film 500 nm thick on a mirror, with no reflection at its front, absorbs 25.6 by direct transitions. With only the radiative loss of a perfect absorber with that gap, a film's efficiency would be 26.5%.", "Spin–orbit coupling, which is left out, narrows the band gap by 0.07 eV, but hardly changes the least direct one."]}, "run_times": {"this_property": ["HSE06 single point with band energies (10 atoms, 48 k-points, bands at 1 k-point): 19 s on 16 vCPUs (Intel Xeon).", "r²SCAN+rVV10 single point with independent-particle optics (10 atoms, 60 k-points, 30-point k-mesh for the optics, 121 bands, k·p interpolation between the k-points): 40 s on 4 vCPUs (AMD EPYC).", "r²SCAN+rVV10 single point with independent-particle optics (10 atoms, 60 k-points, 1 k-point for the optics, 37 empty bands): 26 s on 4 vCPUs (AMD EPYC).", "Together these used 9.5 vCPU-minutes."]}}